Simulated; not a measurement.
{"capacitor": "A film of tetragonal (P4mm) KNbO₃ (001), 17 cation planes thick, ending in KO, at the polar bulk's lattice, between RuO₂-ended SrRuO₃(001) electrodes", "model": "It's a periodic stack at 0 K, which starts as one domain with abrupt, coherent interfaces, though the search may move their outermost anions. One slab of the electrode joins the film's top to the next image's bottom, which shorts the capacitor. The cell's area is 15.8 Å², each plane has 1 of the film's cations, and the electrodes are strained onto it. All but three planes at each face of the film move sideways as one, so in its middle the octahedra can't tilt, nor the film polarise in its plane. Each electrode is centred on the fourfold axis of a simple perovskite's cell, and the stack is held to whatever symmetry it has.", "method": "Plane-wave PAW DFT in VASP 6.6.1 at 520 eV, with 6 irreducible k-points, Gaussian smearing of 0.15 eV and no spin. For each face the learned potential PET-MAD proposed structures, from the registries that keep a simple perovskite's fourfold axis, at one orientation of the electrode. The whole stack's atoms and its third cell vector were then relaxed in r²SCAN+rVV10, with PET-MAD proposing the steps. Every other method is a single point on that structure. A barrier is the distance from the Fermi level to the film's band edge, extrapolated to its outermost cations along the straight line of the electrostatic potential at its middle's atoms, whose slope is the field. In a polar (001) fluorite that line is fitted with a tail from each face, which falls to 31% a plane, so its field is the one that the middle would have without the faces' distortions. r²SCAN+rVV10's edges are those of a crystal that repeats the film's middle, on a Γ-centred mesh and without spin–orbit coupling. Each other method's edges are those, moved by its difference from r²SCAN+rVV10 in the bulk. r²SCAN+rVV10, PBEsol, LDA and RPBE, whose gaps are too small, are each self-consistent in the whole stack, as is TASK, whose gap is wider. The values with HSE06's edges keep r²SCAN+rVV10's potential and Fermi level in the stack. The polarisation is the Berry phase of the crystal that repeats the middle, and the displacement field adds the electrons' response to the film's field, by PBEsol's optical permittivity. A layer's offset is null where it lacks a fifth or more of the bulk's anions. A contact is a pair within 1.2 times the sum of its covalent radii, and isn't a bond where anions lie between two metals.", "known_errors": "These ideal interfaces miss our marks against measured ones, which are rough, oxidised and full of defects. Our 52 barriers with HSE06's edges are a mean of 0.6 eV (28%) off, counting three that we couldn't calculate as wholly wrong, and their changes between electrodes 0.47 eV (94%), with 71% of signs right. In GaN the Fermi level always came out too near the valence band, by up to 1.2 eV. In our own tests, HSE06 in the whole stack differed from its edges alone by a mean of 0.15 eV, and by up to 0.7 (25%). An electrode twice as thick moved two stacks' barriers by up to 0.07 eV (3%), and Quantum ESPRESSO matched VASP's PBEsol barriers to a mean of 0.01 eV (under 1%). The barriers' changes on switching also miss our mark. Eight are a mean of 0.7 eV (130%) from measured ones, which is worse than guessing no change. SrRuO₃'s screening length on BaTiO₃ is 2.1 and 3.4 times two measured ones. An electrode twice as thick moved two stacks' changes by 0.05 eV (14 and 10%). Faces of nearly the same energy can have very different barriers, and the search can miss a lower one. Between HfO₂, Hf₀.₅Zr₀.₅O₂ and ZrO₂ on one electrode, beyond the usual shift between those films, 30% of the barriers differed by over 0.25 eV (14% of their mean), and the worst by 2.5 eV, which can reverse the change on switching. So such a difference may come from the face that was found, and not from the film or electrode.", "numerical_checks": "The relaxation took 7 DFT points, and left a largest force of 0.029 eV/Å. A single point with spin ended with moments of up to 1.70 µB, on Ru, and an energy 1.264 eV a cell lower. A finer k-mesh moves PBEsol's barriers by up to 0.020 eV (1.3% of its gap), and the voltage across the film from -0.826 to -0.798 V (by 3%). Spin moves r²SCAN+rVV10's barriers by up to 0.128 eV (6.5% of its gap), and the voltage across the film from -0.865 to -0.832 V (by 4%).", "doubts": ["Some of these results are doubtful; see the notes after them."], "the_film's_bulk": {"lattice": "stress-free", "atoms_in_its_cell": 5, "that_cell's_r²SCAN+rVV10_edges_A": [3.97, 3.97, 4.063], "angles_deg": [90.0, 90.0, 90.0], "gaps_eV": {"r²SCAN+rVV10": 1.98, "PBEsol": 1.55, "LDA": 1.53, "RPBE": 1.64, "TASK": 2.44, "HSE06": 2.91}, "the_polar_phase's_r²SCAN+rVV10_polarisation_across_the_film_uC_per_cm2": 37.8, "its_PBEsol_optical_permittivity": 5.02}, "the_electrodes": {"crystal": "cubic perovskite SrRuO₃", "face": "RuO₂-ended SrRuO₃(001)", "r²SCAN+rVV10_bulk_a_b_c_A": [3.919, 3.919, 3.919], "principal_strains_to_fit_the_film_percent": [1.3, 1.3], "atomic_planes": 7, "atoms_in_its_first_plane": {"Ru": 1, "O": 2}}, "on_switching": {"about": "The downward state is the upward one inverted. Each electrode keeps one registry in both polarities, but its bonding can change. The effective screening length is ε₀ times the barrier's change over the displacement field's, and is negative where that bonding outweighs the imperfect screening.", "either_electrode": {"electron_barrier_with_the_polarisation_pointing_away_less_towards_it_eV": {"r²SCAN+rVV10": 0.86, "PBEsol": 0.83, "LDA": 0.81, "RPBE": 0.83, "TASK": 0.98, "the_methods_agree_in_sign": "yes", "PBEsol_on_a_finer_k-mesh": 0.8, "r²SCAN+rVV10_with_spin": 0.83}, "r²SCAN+rVV10_effective_screening_length_A": 0.151}}, "polarised_upwards": {"outcome": "It stays polar, with 70% of the bulk's polarisation across its middle.", "between_the_outermost_cation_planes_A": 32.23, "barriers_at_the_bottom_and_top_eV": {"HSE06's edges on r²SCAN+rVV10's line-up": {"for_electrons": [1.43, 0.56], "for_holes": [1.48, 2.34]}, "r²SCAN+rVV10": {"for_electrons": [1.2, 0.34], "for_holes": [0.77, 1.64]}, "PBEsol": {"for_electrons": [0.89, 0.06], "for_holes": [0.66, 1.48]}, "LDA": {"for_electrons": [0.86, 0.05], "for_holes": [0.65, 1.47]}, "RPBE": {"for_electrons": [0.96, 0.13], "for_holes": [0.67, 1.51]}, "TASK": {"for_electrons": [1.49, 0.51], "for_holes": [0.95, 1.93]}, "PBEsol_on_a_finer_k-mesh": {"for_electrons": [0.88, 0.08], "for_holes": [0.66, 1.46]}, "r²SCAN+rVV10_with_spin": {"for_electrons": [1.08, 0.24], "for_holes": [0.9, 1.73]}}, "upward_field_in_the_film_MV_per_cm": {"r²SCAN+rVV10": -2.7, "PBEsol": -2.6, "LDA": -2.5, "RPBE": -2.6, "TASK": -3.0}, "r²SCAN+rVV10_in_the_middle": {"upward_polarisation_of_its_structure_at_no_field_uC_per_cm2": 26.5, "upward_displacement_field_uC_per_cm2": 25.3, "strain_across_the_film_percent": -0.9}, "r²SCAN+rVV10_cation_planes_from_the_bottom": {"height_A": [0.0, 2.06, 4.03, 6.09, 8.05, 10.12, 12.08, 14.14, 16.1, 18.17, 20.13, 22.2, 24.16, 26.22, 28.18, 30.23, 32.23], "cations'_offset_above_their_layer's_anions_A": [0.02, 0.1, 0.07, 0.11, 0.06, 0.11, 0.06, 0.11, 0.06, 0.11, 0.06, 0.11, 0.06, 0.11, 0.07, 0.1, 0.1], "that_offset_in_the_bulk_A": [0.11, 0.16, 0.11, 0.16, 0.11, 0.16, 0.11, 0.16, 0.11, 0.16, 0.11, 0.16, 0.11, 0.16, 0.11, 0.16, 0.11], "states_at_the_Fermi_level_per_eV_and_cation": [0.019, 0.038, 0.0014, 0.0022, 4.3e-05, 0.00016, 2.6e-06, 7.7e-06, 3.4e-07, 1.2e-05, 1.3e-06, 0.00021, 1.7e-05, 0.0024, 0.0009, 0.038, 0.017], "cations'_mean_Bader_charge_e": [0.84, 2.85, 0.83, 2.86, 0.83, 2.86, 0.83, 2.86, 0.83, 2.86, 0.83, 2.86, 0.83, 2.86, 0.83, 2.84, 0.84]}, "r²SCAN+rVV10_interfaces": {"bottom": {"outermost_cations_to_the_electrode's_first_plane_A": 2.0, "that_plane's_buckling_A": 0.15, "outermost_non-metals'_heights_beyond_those_cations_A": {"O": [0.02]}, "contacts_from_the_film_to_the_electrode": [{"pair": "O–Ru", "per_nm2": 6.3, "shortest_and_mean_A": [1.88, 1.88]}, {"pair": "K–O", "per_nm2": 25.4, "shortest_and_mean_A": [2.86, 2.86]}, {"pair": "K–Ru", "per_nm2": 25.4, "shortest_and_mean_A": [3.39, 3.39]}, {"pair": "K–Sr", "per_nm2": 6.3, "shortest_and_mean_A": [3.81, 3.81]}], "Bader_charge_of_the_electrode's_nearer_half_e_per_nm2": 0.58, "outermost_non-metals'_mean_Bader_charges_e": {"O": -1.02}, "search": "Of 2 structures relaxed on PET-MAD, no other was distinct and low enough to try in DFT."}, "top": {"outermost_cations_to_the_electrode's_first_plane_A": 1.95, "that_plane's_buckling_A": 0.11, "outermost_non-metals'_heights_beyond_those_cations_A": {"O": [-0.1]}, "contacts_from_the_film_to_the_electrode": [{"pair": "O–Ru", "per_nm2": 6.3, "shortest_and_mean_A": [1.97, 1.97]}, {"pair": "K–O", "per_nm2": 25.4, "shortest_and_mean_A": [2.81, 2.81]}, {"pair": "K–Ru", "per_nm2": 25.4, "shortest_and_mean_A": [3.38, 3.38]}, {"pair": "K–Sr", "per_nm2": 6.3, "shortest_and_mean_A": [3.8, 3.8]}], "Bader_charge_of_the_electrode's_nearer_half_e_per_nm2": -0.02, "outermost_non-metals'_mean_Bader_charges_e": {"O": -1.09}, "search": "Of 2 structures relaxed on PET-MAD, no other was distinct and low enough to try in DFT."}}, "r²SCAN+rVV10_structure": {"formula": "K9O36Nb8Ru4Sr3", "cell_A": [[3.97, 0.0, 0.0], [0.0, 3.97, 0.0], [0.0, 0.0, 47.638]], "atoms_x_y_z_A": "O 0.00 1.98 -5.83; O 1.98 0.00 -5.83; Ru 1.98 1.98 -5.79; O 1.98 1.98 -3.90; Sr 0.00 0.00 -3.81; O 0.00 1.98 -2.05; O 1.98 0.00 -2.05; Ru 1.98 1.98 -1.90; O 1.98 1.98 -0.02; K 0.00 0.00 0.00; O 1.98 0.00 1.96; O 0.00 1.98 1.96; Nb 1.98 1.98 2.06; O 1.98 1.98 3.96; K 0.00 0.00 4.03; O 1.98 0.00 5.98; O 0.00 1.98 5.98; Nb 1.98 1.98 6.09; O 1.98 1.98 7.99; K 0.00 0.00 8.05; O 1.98 0.00 10.01; O 0.00 1.98 10.01; Nb 1.98 1.98 10.12; O 1.98 1.98 12.02; K 0.00 0.00 12.08; O 1.98 0.00 14.04; O 0.00 1.98 14.04; Nb 1.98 1.98 14.14; O 1.98 1.98 16.04; K 0.00 0.00 16.10; O 1.98 0.00 18.06; O 0.00 1.98 18.06; Nb 1.98 1.98 18.17; O 1.98 1.98 20.07; K 0.00 0.00 20.13; O 1.98 0.00 22.09; O 0.00 1.98 22.09; Nb 1.98 1.98 22.20; O 1.98 1.98 24.09; K 0.00 0.00 24.16; O 1.98 0.00 26.11; O 0.00 1.98 26.11; Nb 1.98 1.98 26.22; O 1.98 1.98 28.12; K 0.00 0.00 28.18; O 1.98 0.00 30.14; O 0.00 1.98 30.14; Nb 1.98 1.98 30.23; O 1.98 1.98 32.13; K 0.00 0.00 32.23; Ru 1.98 1.98 34.10; O 0.00 1.98 34.21; O 1.98 0.00 34.21; Sr 0.00 0.00 36.03; O 1.98 1.98 36.09; Ru 1.98 1.98 38.01; O 0.00 1.98 38.02; O 1.98 0.00 38.02; Sr 0.00 0.00 39.93; O 1.98 1.98 39.93"}}, "notes_on_the_results": {"doubts": ["In this stack, spin moves r²SCAN+rVV10's barriers by up to 0.128 eV (6.5% of its gap), and the voltage across the film from -0.865 to -0.832 V (by 4%).", "In this stack, in PBEsol, LDA and RPBE a band edge at a face is within 0.3 eV of the Fermi level or past it, which may pin those methods there."]}, "run_times": ["r²SCAN+rVV10 relaxation of the film's bulk crystal in VASP (5 atoms): 540 s on 32 vCPUs (AMD EPYC).", "r²SCAN+rVV10, PBEsol, LDA, RPBE, TASK band edges of the film's bulk crystal in VASP (5 atoms): 44 s on 32 vCPUs (AMD EPYC).", "HSE06 band edges of the film's bulk crystal in VASP (5 atoms): 736 s on 32 vCPUs (AMD EPYC).", "r²SCAN+rVV10 Berry phases and PBEsol optical permittivity of the film's bulk crystal in VASP (5 atoms): 486 s on 32 vCPUs (AMD EPYC).", "r²SCAN+rVV10 relaxation of an electrode's bulk crystal in VASP (5 atoms): 482 s on 16 vCPUs (AMD EPYC).", "search for an interface's structure with the learned potential PET-MAD, 2 runs (35 atoms): 34 to 35 s each on 8 vCPUs (AMD EPYC, Intel Xeon).", "first relaxation of a capacitor with the learned potential PET-MAD (60 atoms): 29 s on 8 vCPUs (Intel Xeon).", "r²SCAN+rVV10 relaxation of a capacitor in VASP, with steps from PET-MAD (60 atoms): 1,283 s on 32 vCPUs (AMD EPYC).", "r²SCAN+rVV10 single point of a capacitor in VASP, with Bader charges by critic2 (60 atoms): 557 s on 32 vCPUs (AMD EPYC).", "PBEsol, LDA, RPBE single points of a capacitor in VASP (60 atoms): 386 s on 32 vCPUs (AMD EPYC).", "PBEsol single point of a capacitor in VASP (60 atoms): 304 s on 32 vCPUs (AMD EPYC).", "r²SCAN+rVV10 single point of a capacitor with spin in VASP (60 atoms): 1,066 s on 32 vCPUs (AMD EPYC).", "TASK single point of a capacitor in VASP (60 atoms): 553 s on 32 vCPUs (AMD EPYC).", "r²SCAN+rVV10 band edges and Berry phase of a crystal that repeats the film's middle in VASP (5 atoms): 83 s on 32 vCPUs (AMD EPYC)."]}